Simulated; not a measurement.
{"formula": "Ba6Bi3O", "space_group": "Cmc2_1", "property": "surface energy and work function", "of": {"face": "(2 2 1)", "terminations": ["Ba, with Ba at 0.31 Å and Ba at 0.66 Å beneath it as cut", "2 Ba, with Ba at 0.49 Å beneath it as cut"]}, "method": {"name": "r²SCAN+rVV10 on a slab", "program": "dft", "known_error": "In our r²SCAN tests on four faces of Fe and Ni, work functions were 0.25 to 1.0 eV too low, and Fe's mean surface energy matched measurement; other magnets' are untested."}, "notes": ["The slab was started in the crystal's magnetic order, and no other was tried at the face.", "The surface stress is rough: in our test on one face of a metal, it went from 0.8 to 1.9 N/m with the mesh and the thickness.", "The cut breaks 6.8 Ba–Bi (3.47 to 3.77 Å), 3.9 Ba–Ba (3.94 to 4.36 Å) and 0.5 Ba–O (2.54 Å) bonds per nm², for the two new faces together.", "The slab's two sides differ, so its energy and stress are their means, and any pair of numbers is in the order of the terminations.", "The slab is bare and stoichiometric. A learned potential (PET-OMat) chose its cut and starting positions, from which r²SCAN+rVV10 relaxed it, with its middle held. A reconstruction may have been missed, and no other thickness was tried.", "The values leave out spin–orbit coupling.", "The remaining notes are on the crystal's structure and ground state.", "r²SCAN+rVV10 can give a metal moments that are too large, or that the real one lacks, and can choose the wrong order."], "caution": "The crystal's structure or ground state is in some doubt; see the notes after the results.", "values": {"mean_surface_energy_J_per_m2": 0.42, "work_function_eV": [2.34, 2.06], "mean_tensile_surface_stress_averaged_over_directions_N_per_m": 0.4, "outer_atoms_move_out_from_slab_middle_A": [{"Ba": -0.01}, {"Ba": {"least": -0.22, "greatest": 0.05}}]}, "structure": {"cell": {"a": 13.512, "b": 16.732, "c": 8.026}, "sites": [["Ba", "4a", 0, 0.0478, 0], ["Ba", "4a", 0, 0.2126, 0.4359], ["Ba", "8b", 0.1459, 0.2569, 0.9859], ["Ba", "8b", 0.1534, 0.4836, 0.4377], ["Bi", "4a", 0, 0.3767, 0.7173], ["Bi", "8b", 0.1783, 0.105, 0.6691], ["O", "4a", 0, 0.1859, 0.1195]], "relaxed_in": "r²SCAN+rVV10", "starting_structure": "a calculated one from the Alexandria database", "slab": {"atoms": 60, "thickness_A": 13.2, "surface_cell": {"a": 10.75, "b": 19.32, "gamma": 83.3}}}, "ground_state": {"method": "r²SCAN+rVV10", "program": "dft", "energy_above_hull_meV_per_atom": 120, "magnetic_order": "ferromagnetic", "kind_of_order_is_decided_in_this_method": false}, "notes_on_the_results": {"notes": ["Another cut of this face gives 0.43 J/m², as the mean of its two sides.", "The remaining notes are on the crystal's structure and ground state.", "The magnetic order is undecided, since a rougher run with opposed spins, which are slight within the atomic spheres, ended near or below parallel spins and wasn't followed up."]}, "run_times": {"this_property": ["The learned potential PET-OMat, first guess at the structure, which DFT may not use (20 atoms): 10 s on 4 vCPUs (AMD EPYC).", "The learned potential PET-OMat, screening and relaxations of candidate slabs, 3 runs (at most 96 atoms): from 32 s (1 face) to 4.7 min (13 faces) on 16 vCPUs, summing to 6.9 min.", "r²SCAN+rVV10 relaxation in a fixed cell, 2 runs (60 atoms, 8 k-points, spin-polarised, cell with vacuum, 6 steps): 10 to 16 min each on 32 vCPUs (AMD EPYC).", "r²SCAN+rVV10 relaxation in a fixed cell, 6 runs (spin-polarised, cell with vacuum): from 1.9 min (20 atoms, 20 k-points, 5 steps) to 3.7 min (40 atoms, 15 k-points, 6 steps) on 16 vCPUs (AMD EPYC), summing to 17 min.", "r²SCAN+rVV10 single point, 3 runs (60 atoms, 18 k-points, spin-polarised, cell with vacuum): 7.5 to 11 min each on 32 vCPUs (AMD EPYC), summing to 29 min.", "r²SCAN+rVV10 single point, 7 runs (spin-polarised): from 94 s (20 atoms, 42 k-points, cell with vacuum) to 5.7 min (20 atoms, 270 k-points) on 16 vCPUs (AMD EPYC), summing to 23 min.", "Together these used 42 vCPU-hours.", "These runs were for 6 cuts of its faces together."]}}